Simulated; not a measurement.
{"formula": "CuAuS4", "space_group": "P2/c", "property": "dielectric response", "method": {"name": "r²SCAN perturbation theory, at 0 K", "program": "dft", "known_error": "In our tests against measurements, in r²SCAN, electronic permittivities over 5, in transition metals' compounds, were typically 16% too high (12 crystals), and static ones under 20 in those compounds were 13% off (10, mostly measured at room temperature)."}, "notes": ["Our six compounds of Cu had electronic permittivities 15 to 38% too high.", "The indices and the reflectance, at normal incidence, hold well below the gap and above the vibrations, and the polarisability is by Clausius and Mossotti's relation. A single permittivity is a mean over directions, and the single index and the reflectance follow from the mean electronic permittivity. The principal indices are listed lowest first, and the birefringence is their spread.", "Tensors have x along a and y in the plane of a and b, and a Born tensor is that of the atom at its site's listed position, with a row for each direction of the field. An element's sites are numbered in the structure's order.", "The listed frequencies are harmonic, at Γ and transverse, with each degenerate set given once. Stability away from Γ wasn't calculated.", "The values leave out spin–orbit coupling.", "The remaining notes are on the crystal's structure and ground state.", "r²SCAN puts Cu's and Ag's filled d levels too high, so such a compound's gap is typically 0.6 to 1.1 eV too narrow, and can close."], "caution": "Some of these results are doubtful; see the notes after them.", "values": {"static_permittivity": 19.9, "electronic_permittivity": 18.7, "ionic_permittivity": 1.23, "refractive_index": 4.33, "principal_refractive_indices": [3.404, 4.529, 4.903], "birefringence": 1.499, "reflectance_below_the_gap": 0.39, "electronic_polarisability_Å3_per_formula_unit": 23.3, "static_permittivity_tensor": [[25.9, 0, -2.0], [0, 12.1, 0], [-2.0, 0, 21.8]], "electronic_permittivity_tensor": [[23.6, 0, -1.1], [0, 11.6, 0], [-1.1, 0, 20.9]], "born_charges_e": [{"site": "Cu", "mean": 0.83, "tensor": [[1.25, 0, -0.56], [0, 0.48, 0], [-0.45, 0, 0.76]]}, {"site": "Au", "mean": 0.67, "tensor": [[0.33, 0.39, 0.38], [-0.3, 0.81, -0.18], [0.91, -0.24, 0.87]]}, {"site": "S1", "mean": -0.29, "tensor": [[-0.1, -0.12, 0.33], [-0.9, -0.09, 0], [-0.66, 0.33, -0.69]]}, {"site": "S2", "mean": -0.46, "tensor": [[-0.69, -1.45, -0.24], [0.14, -0.55, -0.02], [0.43, 0.16, -0.12]]}], "infrared_active_frequencies_cm-1": [73, 89, 93, 106, 111, 133, 148, 161, 223, 240, 245, 260, 289, 290, 338, 342, 456, 463], "permittivity_that_each_adds": [0.11, 0.0, 0.0, 0.35, 0.02, 0.02, 0.2, 0.02, 0.08, 0.04, 0.01, 0.03, 0.14, 0.02, 0.14, 0.0, 0.02, 0.01], "other_optical_frequencies_cm-1": [88, 99, 108, 131, 158, 210, 221, 234, 236, 275, 290, 301, 324, 431, 459], "highest_polar_longitudinal_frequency_cm-1": 464}, "structure": {"cell": {"a": 7.634, "b": 4.256, "c": 8.41, "beta": 123.22}, "sites": [["Cu", "2e", 0, 0.0489, 0.25], ["Au", "2b", 0.5, 0.5, 0], ["S", "4g", 0.1952, 0.3904, 0.1919], ["S", "4g", 0.2803, 0.1353, 0.0341]], "relaxed_in": "r²SCAN", "starting_structure": "a calculated one from the Alexandria database"}, "ground_state": {"method": "r²SCAN", "program": "dft", "energy_above_hull_meV_per_atom": 37, "magnetic_order": "none"}, "notes_on_the_results": {"notes": ["The k-mesh may be coarse for the vibrations. It wasn't refined further, since a small error in their forces would change the static permittivity by under 4%.", "The least direct gap is only 0.52 eV in r²SCAN, whose gaps are usually too narrow, so the electronic permittivity and the figures that grow with it may be too large. In our tests r²SCAN's ε∞ was 7% above measurement in GaAs, but 29% in Cu₂O, whose band edge has d states.", "Of the 1.23 that the ions add to the mean permittivity, 0.35 comes from the vibration at 106 cm⁻¹ (kinetic energy 69% Cu and 24% Au), 0.20 from that at 148 cm⁻¹ (84% S) and 0.14 from that at 338 cm⁻¹ (94% S). The lowest vibration that adds 0.1 or more is at 73 cm⁻¹ (87% Au and 12% S), and adds 0.11. The polar vibrations' mean frequency, weighted by what each adds and taken over inverse squares, is 131 cm⁻¹.", "The lowest optical vibration's kinetic energy is 87% Au and 12% S, and the highest one's 100% S.", "With so narrow a gap the electronic permittivity can be far off.", "The structure's symmetry forbids piezoelectricity."]}, "run_times": {"this_property": ["r²SCAN DFPT Γ-point phonons, permittivity and Born charges with their ground state (12 atoms, 168 k-points, 600-point k-mesh for the density and further k-points of its own for the field's response): 3.6 min on 16 vCPUs (Intel Xeon)."]}}